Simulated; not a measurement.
{"formula": "C13H16ClN3O2S", "space_group": "P-1", "property": "band gap", "method": {"name": "HSE06, without phonons or spin–orbit coupling, but for the values that name the coupling", "program": "dft", "known_error": "In our tests on crystals of molecules or rare-gas atoms, HSE06's gap was 2 to 4.6 eV narrower than our G₀W₀'s and 3.8 narrower than one measured band gap, though 0.3 above one edge of absorption."}, "notes": ["Coordinates of k are in the reciprocal axes of the conventional cell."], "structure": {"cell": {"a": 4.781, "b": 9.366, "c": 15.768, "alpha": 79.22, "beta": 85.88, "gamma": 84.5}, "sites": [["C", "2i", 0.0628, 0.0245, 0.1717], ["C", "2i", 0.0728, 0.8733, 0.7015], ["C", "2i", 0.1042, 0.0308, 0.2571], ["C", "2i", 0.1256, 0.3058, 0.7198], ["C", "2i", 0.1537, 0.8907, 0.8726], ["C", "2i", 0.2257, 0.4545, 0.6965], ["C", "2i", 0.3243, 0.3367, 0.9774], ["C", "2i", 0.2877, 0.785, 0.7452], ["C", "2i", 0.304, 0.6354, 0.5684], ["C", "2i", 0.3284, 0.7964, 0.8304], ["C", "2i", 0.3802, 0.5205, 0.7435], ["C", "2i", 0.4673, 0.4602, 0.8321], ["C", "2i", 0.4734, 0.6702, 0.7059], ["H", "2i", 0.042, 0.8702, 0.6344], ["H", "2i", 0.0437, 0.4726, 0.5791], ["H", "2i", 0.0678, 0.411, 0.8705], ["H", "2i", 0.1042, 0.6878, 0.2729], ["H", "2i", 0.19, 0.3939, 0.0215], ["H", "2i", 0.0771, 0.1301, 0.5202], ["H", "2i", 0.1908, 0.2457, 0.6676], ["H", "2i", 0.2095, 0.246, 0.7796], ["H", "2i", 0.1861, 0.9001, 0.9385], ["H", "2i", 0.2717, 0.9621, 0.291], ["H", "2i", 0.3931, 0.0942, 0.5378], ["H", "2i", 0.2854, 0.2211, 0.9921], ["H", "2i", 0.3103, 0.3265, 0.2764], ["H", "2i", 0.5432, 0.348, 0.9876], ["H", "2i", 0.4131, 0.223, 0.4226], ["H", "2i", 0.501, 0.7309, 0.8634], ["O", "2i", 0.2507, 0.0799, 0.5001], ["O", "2i", 0.2918, 0.5257, 0.1474], ["N", "2i", 0.1597, 0.5255, 0.6136], ["N", "2i", 0.2707, 0.3982, 0.8883], ["N", "2i", 0.4742, 0.6953, 0.612], ["S", "2i", 0.2708, 0.6888, 0.4602], ["Cl", "2i", 0.2818, 0.9064, 0.1184]], "relaxed_in": "r²SCAN+rVV10", "starting_structure": "a measured one from the Crystallography Open Database"}, "values": {"band_gap_eV": 4.16, "gap_type": "indirect", "valence_top_at": "zone-boundary point k = (0.5, 0, 0)", "conduction_bottom_at": "zone-boundary point k = (0, 0.5, 0.5)", "least_direct_gap_eV": 4.24, "least_direct_gap_at": "zone-boundary point k = (0.5, 0.5, 0)", "band_gap_with_spin_orbit_eV": 4.16}, "ground_state": {"method": "r²SCAN+rVV10", "program": "dft", "energy_above_hull_meV_per_atom": 197, "band_gap_eV": 3.32, "magnetic_order": "none"}, "notes_on_the_results": {"notes": ["Spin–orbit coupling doesn't change the gap in r²SCAN on this structure, and so is taken not to change HSE06's.", "The remaining notes are on the crystal's structure and ground state.", "Its volume ends 7% smaller than in the measured structure from which it began. The calculation leaves out thermal and zero-point expansion."]}, "run_times": {"this_property": ["HSE06 single point with band energies (72 atoms, 8 k-points, bands at 4 k-points): 28 s on 32 vCPUs (Intel Xeon).", "r²SCAN single point, 2 runs (72 atoms): 18 s (16 k-points) and 44 s (64 k-points) on 16 vCPUs (Intel Xeon).", "r²SCAN single point with band energies, 2 runs (72 atoms, 16 k-points): 18 s (bands at 56 k-points) and 41 s (bands at 58 k-points) on 16 vCPUs.", "r²SCAN+SOC single point with band energies (72 atoms, 16 k-points, with a search for the band edges over many further k-points): 45 s on 16 vCPUs (Intel Xeon).", "Together these used 59 vCPU-minutes.", "Of these, the runs added for a study of the band edges with spin–orbit coupling (methods run: r²SCAN, r²SCAN+SOC) used 44 vCPU-minutes.", "A calculation may also rest on runs that weren't added for it."]}}